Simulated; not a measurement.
{"formula": "LiHgZn2F8", "space_group": "Cmmm", "property": "refractive index and optical absorption", "method": {"name": "r²SCAN by independent particles, moved to HSE06's gap, without excitons, local fields, phonons or spin–orbit coupling", "program": "dft", "known_error": "We have no test on magnets, and in our tests on 54 other crystals with direct gaps over 1.2 eV, it missed the refractive index measured below the gap by 3% on average."}, "notes": ["The onsets share the error of HSE06's gap. We have no test on such magnets, and in our tests on 44 magnetic insulators of 3d metals HSE06 missed the measured gap by 0.7 eV on average.", "The remaining notes are on the crystal's structure and ground state.", "r²SCAN can choose the wrong magnetic order, or give one to a crystal that really has none."], "caution": "Some of these results are doubtful; see the notes after them.", "values": {"refractive_index_at_long_wavelengths": 1.99, "electronic_permittivity": 4.05, "refractive_index_at_589_nm": 2.15, "refractive_index_at_589_nm_by_polarisation": {"along a": 1.3, "along b": 1.56, "along c": 3.58}, "birefringence_at_long_wavelengths": 0.793, "birefringence_at_589_nm": 2.282, "abbe_number": null, "onset_of_direct_absorption_at_1_per_μm_eV": 1.46, "onset_above_band_gap_eV": 0.07, "onset_of_direct_absorption_at_10_per_μm_eV": 1.78, "direct_absorption_at_589_nm_per_μm": 6.5, "efficiency_of_an_ideal_solar_cell_0.5_μm_thick_by_direct_absorption_percent": 28.5}, "structure": {"cell": {"a": 6.804, "b": 7.123, "c": 6.179}, "sites": [["Li", "2a", 0, 0, 0], ["Hg", "2d", 0, 0, 0.5], ["Zn", "4l", 0, 0.5, 0.2387], ["F", "4i", 0, 0.3116, 0], ["F", "4j", 0, 0.327, 0.5], ["F", "8o", 0.1995, 0, 0.2383]], "relaxed_in": "r²SCAN", "starting_structure": "a calculated one from the Alexandria database"}, "ground_state": {"method": "r²SCAN", "program": "dft", "energy_above_hull_meV_per_atom": 34, "magnetic_order": "antiferromagnetic"}, "notes_on_the_results": {"notes": ["Every transition is moved up by 1.11 eV, which makes the least direct gap 1.42 eV, as in HSE06. The band gap in HSE06 is 1.39 eV, and without phonons nothing is absorbed between the two.", "The transition across r²SCAN's least direct gap is forbidden or nearly so: its Kane energy 2|p|²/m is under 0.01 eV. No transition at that point up to 3.0 eV higher has a mean Kane energy of 1 eV.", "The polarisations' onsets lie close together: their spread, from where one reaches 1 per μm to where all do, is 0.03 eV.", "Up to 8 eV, the mean ε₂, smoothed by 0.1 eV, has peaks of 6.6 at 1.8 eV, 5.5 at 2.5 eV, 2.0 at 3.9 eV and 1.3 at 7.3 eV.", "Light of 589 nm lies above the direct gap, so the index there is the real part of a complex one, which we haven't tested and which can change fast with the wavelength. The mean index rises by 0.3914 from 656 to 486 nm, for an Abbe number of 3.0, which doesn't count, since the crystal absorbs at or near those wavelengths.", "The mean indices, the absorption, its onsets and the efficiency are from n and k averaged over the three principal polarisations, whose permittivities are the eigenvalues of the complex tensor. The electronic permittivity is the mean of those eigenvalues in the static limit, and so needn't be the mean index squared. At 589 nm the three polarisations have indices of 1.30, 1.56 and 3.58, and coefficients 4πk/λ of 2.0, 0.18 and 17 per μm. Where the polarisations differ much, a real film or powder can be far from their mean, depending on its grains' size and orientation.", "Sunlight (AM1.5G) offers 33.4 mA/cm² above the band gap of 1.39 eV, of which a film 500 nm thick on a mirror, with no reflection at its front, absorbs 28.5. With only the radiative loss of a perfect absorber with that gap, a film's efficiency would be 28.5%. That is as uncertain as the absorption near the edge.", "The shift exceeds the gap that it corrects, so the strength of the absorption near the edge is uncertain. Where that absorption is strong, the index is uncertain too, even at long wavelengths. In a magnet one shift for all transitions is crude, and those within an ion's own shell, which colour many such crystals, are missing. If p, d or f levels of Hg form a band edge, spin–orbit coupling mixes them, which can brighten a weak or forbidden transition, though not one that parity forbids.", "The remaining notes are on the crystal's structure and ground state.", "In r²SCAN, a gap as narrow as this crystal's is often half the real one, or less."]}, "run_times": {"this_property": ["HSE06 single point with band energies (24 atoms, 30 k-points, bands at 8 k-points, spin-polarised): 1.9 min on 16 vCPUs (Intel Xeon).", "r²SCAN single point with independent-particle optics (24 atoms, 384 k-points, 96-point k-mesh for the optics, 170 bands, k·p interpolation between the k-points, spin-polarised): 42 s on 16 vCPUs (AMD EPYC).", "r²SCAN single point with independent-particle optics (24 atoms, 384 k-points, 1 k-point for the optics, 28 empty bands, spin-polarised): 31 s on 16 vCPUs (AMD EPYC).", "Together these used 50 vCPU-minutes."]}}